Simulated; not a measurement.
{"formula": "Rb3Al2H9", "space_group": "P6_3/mmc", "property": "electric field gradients and quadrupole couplings", "method": {"name": "r²SCAN", "program": "dft", "known_error": "In our tests on 74 crystals, 83 quadrupole couplings of various elements lay typically 10% from the measured ones, and within 25% four times in five, though small ones can be far off."}, "notes": ["The gradients are for atoms at rest. Vzz is the tensor's principal value of largest size. A coupling is the size of eQVzz/h, for the isotope's tabulated quadrupole moment Q (Stone, IAEA, INDC(NDS)-0833, 2021). A site's number counts its element's sites in the structure's order.", "Our tests had no ²H.", "The remaining notes are on the crystal's structure and ground state.", "The gap in r²SCAN is typically 20 to 30% too narrow, by our tests."], "values": {"sites": {"Rb1": {"Vzz_1e21_V_per_m2": -2.1, "asymmetry": 0.0, "isotope": "87Rb", "quadrupole_coupling_size_MHz": 6.78, "highest_NQR_line_MHz": 3.39}, "Rb2": {"Vzz_1e21_V_per_m2": 2.63, "asymmetry": 0.0, "isotope": "87Rb", "quadrupole_coupling_size_MHz": 8.48, "highest_NQR_line_MHz": 4.24}, "Al": {"Vzz_1e21_V_per_m2": 1.17, "asymmetry": 0.0, "Vzz_axis": "along c", "isotope": "27Al", "quadrupole_coupling_size_MHz": 4.16, "highest_NQR_line_MHz": 1.25}, "H1": {"Vzz_1e21_V_per_m2": -0.38, "asymmetry": 0.16, "isotope": "2H", "quadrupole_coupling_size_MHz": 0.026, "highest_NQR_line_MHz": 0.021}, "H2": {"Vzz_1e21_V_per_m2": 0.68, "asymmetry": 0.04, "isotope": "2H", "quadrupole_coupling_size_MHz": 0.047, "highest_NQR_line_MHz": 0.036}}}, "structure": {"cell": {"a": 5.937, "c": 14.445}, "sites": [["Rb", "2b", 0, 0, 0.25], ["Rb", "4f", "1/3", "2/3", 0.0797], ["Al", "4f", "1/3", "2/3", 0.6606], ["H", "6h", 0.5376, 0.0752, 0.25], ["H", "12k", 0.1907, 0.3814, 0.6039]], "relaxed_in": "r²SCAN", "starting_structure": "a calculated one from the Alexandria database"}, "ground_state": {"method": "r²SCAN", "program": "dft", "energy_above_hull_meV_per_atom": 0, "magnetic_order": "none"}, "notes_on_the_results": {"notes": ["By Löwdin's projections, Al's p orbital along the axis of Vzz holds 0.63 electrons, and the two across it 0.75 each on average. These counts move charge from anions to cations, so they compare only between sites with like neighbours, and to about 0.03 electron. In our tests an imbalance of under 0.2 electron followed the gradient poorly."]}, "run_times": {"this_property": ["r²SCAN single point with electric field gradients (28 atoms, 147 k-points): 6 s on 16 vCPUs (Intel Xeon).", "r²SCAN single point (28 atoms, 147 k-points): 10 s on 16 vCPUs (Intel Xeon).", "Together these used 4.3 vCPU-minutes."]}}